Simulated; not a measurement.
{"formula": "Zr4Ni3As8", "space_group": "P-4m2", "property": "Bader charges", "method": {"name": "r²SCAN, with Bader's analysis of the density", "program": "our DFT code", "known_error": "In our tests on over 100 crystals, our DFT code's and VASP's mean charges of an element differed by 0.01 e in the median, and by about 0.3 e at most, in perchlorates, where our DFT code's match a calculation with all the electrons."}, "notes": ["Sites are numbered by element in the order of the structure's list, and are given only where an element's atoms differ by 0.05 e or more.", "A Bader charge is not an oxidation state: in a salt it's usually smaller, and in an alloy it also counts how the atoms share the space.", "Our own script averages the atoms' charges, and gives any maximum of the density on a bond between two like atoms of a non-metal or metalloid to those atoms.", "Electrons between the atoms, as in an electride, count as an atom's unless the density has a maximum there."], "structure": {"cell": {"a": 3.814, "c": 17.586}, "sites": [["Zr", "2g", 0, 0.5, 0.1335], ["Zr", "2g", 0, 0.5, 0.6233], ["Ni", "1a", 0, 0, 0], ["Ni", "1b", 0.5, 0.5, 0], ["Ni", "1c", 0.5, 0.5, 0.5], ["As", "2e", 0, 0, 0.2551], ["As", "2f", 0.5, 0.5, 0.2551], ["As", "2g", 0, 0.5, 0.4297], ["As", "2g", 0, 0.5, 0.92]], "relaxed_in": "r²SCAN", "starting_structure": "a calculated one from the Materials Project"}, "values": {"mean_charges_e": {"Zr": 1.69, "Ni": -0.16, "As": -0.78}, "charges_of_unlike_sites_e": {"Ni1": -0.1, "Ni2": -0.1, "Ni3": -0.29, "As1": -0.64, "As2": -0.63, "As3": -0.93, "As4": -0.94}, "mean_basin_volumes_Å3": {"Zr": 13.8, "Ni": 12.1, "As": 20.5}}, "ground_state": {"method": "r²SCAN", "program": "our DFT code", "energy_above_hull_meV_per_atom": 15, "magnetic_order": "none"}, "run_times": {"this_property": ["Our DFT code, r²SCAN single point with Bader charges (15 atoms, 324 k-points): 59 s on 4 vCPUs (AMD EPYC)."]}}